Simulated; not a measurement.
{"formula": "Mg8InGa5", "space_group": "I-4", "property": "orbital make-up of the electronic states", "method": {"name": "r²SCAN, with Löwdin's projections of the states", "program": "our DFT code", "known_error": "In our tests on 61 crystals, our DFT code and VASP agreed within 0.05 eV on a centre and 1 point on a share nine times in ten, but another choice of orbitals often changes a share by 10 to 60% of itself, and typically moves a centre by 0.1 eV, or by 0.3 for an early metal's d and 0.7 for a metal's p."}, "notes": ["Our DFT code projects the states on free atoms' orbitals, made orthogonal by Löwdin's method, and our own script averages over energy, so counts and shares are approximate.", "A shell's centre is the mean energy of the middle 80% of its filled states, over all its element's atoms, and its marks are the means around their 10% and 90% points. Its count includes its share of the bonds, so a formally empty shell has one too.", "Energies are from the Fermi level, and states are counted down to −17 eV. A shell may have gaps between its marks, so its centre is a mean and needn't be a level. Weight in a distant band can pull a mark far out, and the centre too.", "Densities of states are of both spins, and are converged to about 5%, except beside narrow peaks and in dips. Those at the Fermi level are averaged over about 0.1 eV, so beside a steep edge they take in its tail.", "The rest of the states lies in shells that aren't named, such as most elements' outer s, or in no orbital, as between the atoms. Most metals' empty p shells aren't projected on, so their neighbours' counts and shares take in part of that weight.", "These states are calculated without spin–orbit coupling, which would split In 5p."], "values": {"filled_shells": {"In 5s": {"electrons_per_atom": 1.7, "centre_eV": -5.23, "lower_mark_eV": -7.6, "upper_mark_eV": -1.6}, "In 5p": {"electrons_per_atom": 2.7, "centre_eV": -2.31, "lower_mark_eV": -6.0, "upper_mark_eV": -0.4}, "Ga 4s": {"electrons_per_atom": 1.7, "centre_eV": -6.0, "lower_mark_eV": -8.3, "upper_mark_eV": -1.8}, "Ga 4p": {"electrons_per_atom": 3.0, "centre_eV": -2.49, "lower_mark_eV": -5.8, "upper_mark_eV": -0.5}}, "states_at_the_fermi_level_per_eV_per_atom": 0.47, "mean_states_per_eV_per_atom_in_ranges_from_the_fermi_level": {"−1.5 to 0 eV": 0.38, "−0.3 to 0 eV": 0.39, "0 to 0.3 eV": 0.39, "0 to 1.5 eV": 0.4}, "shares_at_the_fermi_level_percent": {"Ga 4p": 57, "In 5p": 11, "Ga 4s": 7, "In 5s": 2, "the rest": 23}, "states_at_the_fermi_level_per_eV_per_atom_of_its_element": {"In 5s": 0.14, "In 5p": 0.72, "Ga 4s": 0.09, "Ga 4p": 0.76}}, "structure": {"cell": {"a": 8.282, "c": 8.503}, "sites": [["Mg", "8g", 0.073, 0.1792, 0.3362], ["Mg", "8g", 0.084, 0.3348, 0.9881], ["In", "2a", 0, 0, 0], ["Ga", "2c", 0, 0.5, 0.25], ["Ga", "8g", 0.1143, 0.2749, 0.6691]], "relaxed_in": "r²SCAN", "starting_structure": "a calculated one from the Alexandria database"}, "ground_state": {"method": "r²SCAN", "program": "our DFT code", "energy_above_hull_meV_per_atom": 121, "magnetic_order": "none"}, "notes_on_the_results": {"notes": ["Within 1.5 eV of the Fermi level the density of states, per eV and atom and averaged over about 0.1 eV, is highest (0.47) at the Fermi level. Within 1.5 eV of the Fermi level it is lowest (0.30) at −0.60 eV."]}, "run_times": {"this_property": ["Our DFT code, r²SCAN single point with density of states (14 atoms, 6×6×6 k-mesh, 11×11×11 k-mesh for the density of states): 41 s on 16 vCPUs (AMD EPYC)."]}}